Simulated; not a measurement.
{"formula": "PtAuF6", "space_group": "P-1", "property": "refractive index and optical absorption", "method": {"name": "r²SCAN by independent particles, moved to HSE06's gap, without excitons, local fields, phonons or spin–orbit coupling", "program": "dft", "known_error": "We have no test on magnets, and in our tests on 54 other crystals with direct gaps over 1.2 eV, it missed the refractive index measured below the gap by 3% on average."}, "notes": ["Spin–orbit coupling, which is left out, narrows the band gap by an estimated 0.09 eV, and may move the onsets by as much.", "The onsets share the error of HSE06's gap. We have no test on such magnets, and in our tests on 44 magnetic insulators of 3d metals HSE06 missed the measured gap by 0.7 eV on average.", "The remaining notes are on the crystal's structure and ground state.", "r²SCAN can choose the wrong magnetic order, or give one to a crystal that really has none."], "caution": "The crystal's structure or ground state is in some doubt; see the notes after the results.", "structure": {"cell": {"a": 4.901, "b": 5.062, "c": 5.364, "alpha": 92.19, "beta": 108.13, "gamma": 115.92}, "sites": [["Pt", "1a", 0, 0, 0], ["Au", "1g", 0, 0.5, 0.5], ["F", "2i", 0.1529, 0.7579, 0.2193], ["F", "2i", 0.1948, 0.9346, 0.7536], ["F", "2i", 0.3928, 0.3538, 0.2236]], "relaxed_in": "r²SCAN", "starting_structure": "a calculated one from the Open Quantum Materials Database"}, "values": {"refractive_index_at_long_wavelengths": 1.96, "electronic_permittivity": 3.86, "refractive_index_at_589_nm": 2.12, "refractive_index_at_589_nm_by_polarisation": {"nearly perpendicular to the bc plane": 1.89, "at 13° from b": 2.21, "at 14° from c": 2.24}, "birefringence_at_long_wavelengths": 0.228, "birefringence_at_589_nm": 0.352, "abbe_number": null, "onset_of_direct_absorption_at_1_per_μm_eV": 2.41, "onset_above_band_gap_eV": 0.03, "onset_of_direct_absorption_at_10_per_μm_eV": 2.78, "direct_absorption_at_589_nm_per_μm": 0, "efficiency_of_an_ideal_solar_cell_0.5_μm_thick_by_direct_absorption_percent": 13.7}, "ground_state": {"method": "r²SCAN", "program": "dft", "energy_above_hull_meV_per_atom": 8, "magnetic_order": "antiferromagnetic"}, "notes_on_the_results": {"notes": ["Every transition is moved up by 1.43 eV, which makes the least direct gap 2.39 eV, as in HSE06. That is also its band gap.", "The transition across r²SCAN's least direct gap is forbidden or nearly so: its Kane energy 2|p|²/m is under 0.01 eV. No transition at that point up to 3.0 eV higher has a mean Kane energy of 1 eV.", "Some polarisation reaches 1 per μm at 2.39 eV, and at 2.49 eV all of them do, a spread of 0.10 eV. The first polarisation lies at 31° from a and the last at 43° from a, 72° apart.", "Up to 9 eV, the mean ε₂, smoothed by 0.1 eV, has 5 peaks, of which the lowest in energy and the most prominent are 2.1 at 2.9 eV, 2.8 at 3.5 eV, 3.0 at 5.5 eV and 4.0 at 8.0 eV.", "The mean index rises by 0.2478 from 656 to 486 nm, for an Abbe number of 4.5, which doesn't count, since the crystal absorbs at or near those wavelengths.", "Sunlight (AM1.5G) offers 7.7 mA/cm² above the band gap of 2.39 eV, of which a film 500 nm thick on a mirror, with no reflection at its front, absorbs 7.2. With only the radiative loss of a perfect absorber with that gap, a film's efficiency would be 13.7%. That is as uncertain as the absorption near the edge.", "The shift exceeds the gap that it corrects, so the strength of the absorption near the edge is uncertain. Where that absorption is strong, the index is uncertain too, even at long wavelengths. In a magnet one shift for all transitions is crude, and those within an ion's own shell, which colour many such crystals, are missing. Local fields would lower the index and the absorption most for light polarised perpendicular to its layers. In our tests on four layered semiconductors, that index less the one within the layers was 0.2 to 0.6 too high, so a large birefringence may be half the real one, and a small one many times too small or of the wrong sign. If p, d or f levels of Pt and Au form a band edge, spin–orbit coupling mixes them, which can brighten a weak or forbidden transition, though not one that parity forbids, and can shrink the spread between polarisations.", "The remaining notes are on the crystal's structure and ground state.", "The crystal's relaxation began in space group R-3 with 8 atoms in the primitive cell, and didn't keep that symmetry.", "The crystal lies 8 meV per atom above another structure of this formula, one built by analogy with a form of CuPtF₆, in space group P-1 too but with its atoms arranged differently.", "Without a U, the gap in r²SCAN of a compound with moments on an open d shell can be several times too narrow."]}, "run_times": {"this_property": ["HSE06 single point with band energies (16 atoms, 36 k-points, bands at 10 k-points, spin-polarised): 33 s on 16 vCPUs (AMD EPYC).", "r²SCAN single point with independent-particle optics (16 atoms, 256 k-points, 138 bands, k·p interpolation between the k-points, spin-polarised): 84 s on 16 vCPUs (AMD EPYC).", "r²SCAN single point with independent-particle optics (16 atoms, 256 k-points, 1 k-point for the optics, 31 empty bands, spin-polarised): 38 s on 16 vCPUs (AMD EPYC).", "Together these used 41 vCPU-minutes."]}}